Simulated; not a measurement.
{"formula": "ZnGeP2", "space_group": "I-42d", "property": "the optical frequencies, with the atoms that move in each", "method": {"name": "lattice dynamics at Γ, starting from the crystal as relaxed in r²SCANh", "program": "our DFT code", "run_in": "r²SCANh", "as_run": ["Our DFT code calculated the vibrations at Γ by perturbation theory in r²SCANh, for the relaxed crystal. The force constants come from a coarser k-mesh than usual, and are corrected by the change that r²SCAN shows between the two."], "in_general": "The harmonic frequencies at the zone centre of the primitive cell are calculated in the ground state's own method and magnetic order, for a metal or an insulator. They leave out the longitudinal shift, anharmonicity and the rest of the zone, so they can't show that a crystal is stable. Against 15 or more crystals' measurements, r²SCAN's and HSE06's highest frequency was typically 2 or 3% off, more if soft. Our DFT code gives the force constants, or VASP the forces on displaced atoms, from which our own scripts take them. The scripts impose the crystal's symmetry and the acoustic sum rule, and find the modes."}, "notes": ["Our DFT code calculated the vibrations at Γ by perturbation theory in r²SCANh, for the relaxed crystal. The force constants come from a coarser k-mesh than usual, and are corrected by the change that r²SCAN shows between the two."], "values": {"lowest_optical_vibration_at_Γ_in_cm⁻¹": 103, "highest_vibration_at_Γ_without_the_longitudinal_shift_in_cm⁻¹": 403}, "structure": {"cell": {"a": 5.446, "c": 10.705}, "sites": [["Zn", "4a", 0, 0, 0], ["Ge", "4b", 0, 0, 0.5], ["P", "8d", 0.2557, 0.25, 0.125]], "relaxed_in": "r²SCANh", "starting_structure": "a measured one from the Crystallography Open Database"}, "notes_on_the_results": {"notes": ["Optical vibrations at Γ in cm⁻¹, each with the element that has the largest share of its kinetic energy: 103 (×2, 63% Zn), 126 (49% Zn), 127 (67% Zn), 148 (×2, 53% Ge), 206 (×2, 52% Zn), 249 (67% Ge), 325 (100% P), 330 (×2, 81% P), 331 (100% P), 342 (75% P), 369 (×2, 72% P), 371 (100% P), 385 (×2, 75% P), 391 (86% P), 403 (82% P). In a polar crystal these are the transverse frequencies.", "Each element's frequency in cm⁻¹, if one of its atoms moved in every primitive cell, all in step, with the other atoms held, as a root mean square over sites and directions: Zn 176, Ge 227 and P 332. The root mean square of all the frequencies at Γ, with the three acoustic ones as zero, is 275 cm⁻¹."]}, "run_times": {"this_calculation": ["Our DFT code, r²SCANh DFPT Γ-point phonons with their ground state (8 atoms, 75 k-points): 7.2 min on 16 vCPUs (Intel Xeon).", "Our DFT code, r²SCAN DFPT Γ-point phonons with their ground state, 2 runs (8 atoms): 96 s (75 k-points) and 2.4 min (5×5×5 k-mesh) on 16 vCPUs (Intel Xeon).", "Together these used 3.0 vCPU-hours."]}}